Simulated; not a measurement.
{"formula": "Na2MnTiS4", "space_group": "P2/m", "property": "relaxed structure and formation energy", "method": {"name": "r²SCAN", "program": "dft", "known_error": "On magnetic metals in our tests, it missed measured formation enthalpies by 0.08 eV per atom and volumes by 2% on average. Its competing phases and elements may have used any of our builds. Put on one zero, their energies agreed within 0.13 meV per atom in nine of ten, but about one magnetic run in fifty ended in another state."}, "notes": ["A learned potential took the relaxation's first steps, and DFT finished it. No distortion of lower symmetry was looked for, except any that an order of spins or orbitals brings, so the crystal may be unstable against one.", "The hull is built from a list of measured and predicted phases of these elements, in the same method. Most of those were relaxed by a learned potential and then loosely by DFT, which in a few left the potential's cell as it was.", "In our tests the cohesive energies of 22 transition metals missed by 0.4 eV per atom on average, and a compound carries its elements' errors in proportion.", "The states at the Fermi level are averaged over about 0.1 eV.", "A label such as Na1 counts that element's sites, in the structure's order.", "The formation energy is relative to bcc Na, antiferromagnetic δ-Mn (lower in r²SCAN than its usual form), ω-Ti (lower in r²SCAN than its usual form) and orthorhombic S₈.", "Our list of phases has no other structure of this formula, so none was compared.", "Without a U, r²SCAN can turn an insulating sulfide or selenide with moments into a metal, as r²SCAN did GaV₄S₈ in our tests, though most such metals had no gap in HSE06 either.", "r²SCAN can give a metal moments that are too large, or that the real one lacks, and can choose the wrong order."], "caution": "Some of these results are doubtful; see the notes after them.", "values": {"formation_energy_eV_per_atom": -1.4, "energy_above_hull_meV_per_atom": 8, "cohesive_energy_eV_per_atom": 4.14, "band_gap_eV": 0.0, "states_at_fermi_level_per_eV_per_atom": 0.17, "unenhanced_sommerfeld_coefficient_mJ_per_K2_per_mol_of_atoms": 0.41, "density_g_per_cm3": 3.06, "volume_Å3_per_atom": 18.78, "magnetic_order": "ferromagnetic", "kind_of_order_is_decided_in_this_method": false, "net_moment_μB_per_formula_unit": 5.0, "dimensions_of_bonding": 3, "is_polar": false, "nearest_neighbours_Å": {"Ti–S": 2.47, "Mn–S": 2.5, "Na–S": 2.77}, "neighbours": {"Na1": "6 S (4 at 2.83 and 2 at 2.92 Å) [NaS₆ octahedron, angles 79 to 101°]", "Na2": "6 S (2 at 2.77 and 4 at 2.82 Å) [NaS₆ octahedron, angles 79 to 101°]", "Mn": "6 S (4 at 2.50 and 2 at 2.63 Å) [MnS₆ octahedron, angles 84 to 96°]", "Ti": "6 S (4 at 2.47 and 2 at 2.48 Å) [TiS₆ octahedron, angles 87 to 93°]", "S1": "1 Ti at 2.48 Å, 2 Mn at 2.50 Å and 3 Na (2 at 2.82 and 1 at 2.92 Å)", "S2": "2 Ti at 2.47 Å, 1 Mn at 2.63 Å and 3 Na (1 at 2.77 and 2 at 2.83 Å)"}, "shortest_distances_of_other_pairs_Å": {"Na–Na": 3.6, "Mn–Mn": 3.6, "Ti–Ti": 3.6, "Mn–Ti": 3.68, "Na–Mn": 3.87, "Na–Ti": 3.87}, "lowest_mixture_of_other_formulas": [{"formula": "Na2TiS3", "space_group": "C2/m", "share_of_atoms": 0.75, "formation_energy_eV_per_atom": -1.505, "structure_is_by_analogy": true}, {"formula": "MnS", "space_group": "F-43m", "share_of_atoms": 0.25, "formation_energy_eV_per_atom": -1.12, "structure_is_from": "the Materials Project"}], "energy_above_that_mixture_meV_per_atom": 8}, "structure": {"cell": {"a": 6.424, "b": 3.599, "c": 6.85, "beta": 108.45}, "sites": [["Na", "1a", 0, 0, 0], ["Na", "1e", 0.5, 0.5, 0], ["Mn", "1f", 0, 0.5, 0.5], ["Ti", "1g", 0.5, 0, 0.5], ["S", "2m", 0.243, 0, 0.7043], ["S", "2n", 0.2763, 0.5, 0.2863]], "relaxed_in": "r²SCAN", "before_relaxation": {"source": "a calculated one, made by putting other elements into a structure from the Materials Project or the Crystallography Open Database and relaxing it with the learned potential PET-OMat", "space_group": "P2/m", "cell": {"a": 6.416, "b": 3.595, "c": 6.914, "beta": 108.22}, "sites": [["Na", "1a", 0, 0, 0], ["Na", "1e", 0.5, 0.5, 0], ["Mn", "1f", 0, 0.5, 0.5], ["Ti", "1g", 0.5, 0, 0.5], ["S", "2m", 0.2391, 0, 0.7012], ["S", "2n", 0.2731, 0.5, 0.2884]]}}, "notes_on_the_results": {"notes": ["Through its 6 S, Na1 shares edges with 6 Na, 4 Mn and 2 Ti, and corners with 6 Ti. Through its 6 S, Na2 shares edges with 6 Na, 2 Mn and 4 Ti, and corners with 6 Mn. Through its 6 S, Mn shares edges with 6 Na, 2 Mn and 4 Ti, and corners with 6 Na. Through its 6 S, Ti shares edges with 6 Na, 4 Mn and 2 Ti, and corners with 6 Na.", "The MnS in the mixture lies 45 meV per atom below its usual form, which is in space group Fm-3m (COD 9008675).", "The relaxed crystal is itself among the listed phases, one from Alexandria.", "The magnetic order is undecided, since the lowest states are too close to rank with confidence.", "It has no gap, as the valence and conduction bands overlap, by at least 0.38 eV."]}, "run_times": {"relaxation_and_ground_state": ["The learned potential PET-OMat, first guess at the structure, which DFT may not use (8 atoms): 10 s on 4 vCPUs (AMD EPYC).", "r²SCAN single point, 23 runs (spin-polarised): from 9 s (8 atoms, 252 k-points, light settings) to 3.2 min (16 atoms, 384 k-points) on 4 vCPUs, summing to 17 min.", "r²SCAN single point, 2 runs (32 atoms, spin-polarised): 22 s (63 k-points, light settings) and 1.8 min (192 k-points) on 16 vCPUs (AMD EPYC).", "r²SCAN single point (32 atoms, 75 k-points, spin-polarised, light settings): 4 s on one H100 GPU.", "r²SCAN relaxation, 4 runs (spin-polarised): from 11 s (8 atoms, 270 k-points, 6 steps) to 35 s (32 atoms, 72 k-points, 4 steps) on 16 vCPUs, summing to 97 s.", "r²SCAN single point with band energies, 2 runs (8 atoms, 768 k-points, spin-polarised): 10 s (bands at 10 k-points) and 16 s (bands at 420 k-points) on 16 vCPUs (AMD EPYC).", "Together these used 2.3 vCPU-hours and 4 s of an H100."]}}